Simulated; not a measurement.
{"formula": "LaNiRhGe2", "space_group": "I-4m2", "property": "optical response and colour of a metal", "method": {"name": "r²SCAN", "program": "dft", "known_error": "In our tests on 21 metals, its reflectance near 633 nm missed the measured one by 4 percentage points in the median, but by 19 to 28 in copper, TiN and AuAl₂, and in an earlier test by 38 in VN."}, "notes": ["The spectrum is that of independent particles, without local fields or spin–orbit coupling. The free electrons' damping isn't calculated, but taken as 0.1 eV. The transitions between bands are smeared by 0.1 eV, and their lifetimes, which would smooth peaks and dips, are left out.", "A reflectance is a flat surface's at normal incidence, and the colour is that of its mirror reflection in daylight. They and ε are means over polarisations. The film is free-standing and has that mean ε, and the sunlight is AM1.5G. The sphere is far smaller than the wavelength, and a value for a range is a mean over photon energy.", "These are the figures of the magnetic order that is given, and can change much with that order. The plasma energy and colour can be far off if the moments are false. r²SCAN misplaces the f levels of La, so the transitions from or to them are unreliable.", "The lowest plasmon is taken as the first energy at which ε₁ rises through zero with an ε₂ under 2, or under 5 if that zero is sharp. The strongest peak of energy loss can lie far higher. Over 8 eV ε₁ often grazes zero, so the plasmon can be many eV wide, and another zero could have counted. Its energy hasn't been tested against measurement.", "The remaining notes are on the crystal's structure and ground state.", "r²SCAN can give a metal moments that are too large, or that the real one lacks, and can choose the wrong order."], "caution": "The crystal's structure or ground state is in some doubt; see the notes after the results.", "values": {"unscreened_plasma_energy_of_free_electrons_eV": 4.33, "least_unscreened_plasma_energy_over_polarisations_eV": 3.67, "polarisation_of_plasmon_and_onset": "along c", "lowest_plasmon_eV": 14.04, "interband_onset_eV": null, "reflectance_percent": {"450 nm": 44, "550 nm": 45, "633 nm": 44, "650 nm": 44}, "permittivity_at_633_nm": {"ε1": 3.8, "ε2": 14}, "interband_ε2": {"0.5 eV": 46, "0.75 eV": 30, "1 eV": 22, "1.25 eV": 16, "1.5 eV": 14, "2 eV": 14, "3 eV": 9.8, "5 eV": 10}, "colour_CIELAB": {"L*": 72, "a*": -2, "b*": 1, "C*": 2}, "sunlight_absorbed_by_an_opaque_piece_percent": 47, "daylight_through_a_10_nm_film_percent": 31, "width_of_hyperbolic_range_eV": 0.0, "absorption_of_a_small_sphere_in_water_um2_per_um3": {"400 to 700 nm": 18, "700 to 1350 nm": 8.3}, "mean_interband_ε2_from_800_to_2500_nm": 24}, "structure": {"cell": {"a": 4.188, "c": 10.356}, "sites": [["La", "2a", 0, 0, 0], ["Ni", "2c", 0, 0.5, 0.25], ["Rh", "2d", 0, 0.5, 0.75], ["Ge", "4e", 0, 0, 0.3705]], "relaxed_in": "r²SCAN", "starting_structure": "a calculated one from the Alexandria database"}, "ground_state": {"method": "r²SCAN", "program": "dft", "energy_above_hull_meV_per_atom": 74, "magnetic_order": "ferromagnetic"}, "notes_on_the_results": {"notes": ["The free electrons' plasma energy is 4.33 eV (3.7 across c and 5.4 along c). The plasmon is given for light polarised along c, where the crystal conducts best. That polarisation's ε₁ first rises through zero at 1.88 eV, but with an ε₂ of 9.2 that is too damped to count as a plasmon. The lowest zero that is sharp, or has little loss, is the plasmon at 14.04 eV.", "For light polarised along c, the ε₂ of the transitions between bands is already over 1 at 0.3 eV, the lowest energy that is looked at, so no onset is given. A clear window, in which it stays under 1 just above the plasmon, is looked for only where the plasmon lies under 5 eV.", "At 633 nm, depending on the polarisation, it reflects 46% across c and 40% along c, a contrast of 5 points by the unrounded values.", "The absorption of a small sphere of it in water has no strong, clear peak between 0.5 and 5 eV, but rises to 41 μm² per μm³ by 5 eV. The sphere's plasmon needs ε₁ near −3.5 and a small ε₂.", "From 5.20 eV to 6.00 eV, ε₁ is negative for one polarisation and positive for another, and that is the widest of several such stretches. But to count as hyperbolic it has to be larger in size than ε₂ in both, and no such range is 0.05 eV wide. Within that stretch it comes nearest at 5.88 eV, where ε is 1.0 + 9.0i across c and −0.89 + 8.5i along c.", "The remaining notes are on the crystal's structure and ground state.", "The crystal lies 74 meV per atom above another structure of this formula, one built by analogy with a form of LaNiRhSn₂, in space group P4/nmm."]}, "run_times": {"this_property": ["r²SCAN single point with independent-particle optics (5 atoms, 972 k-points, 486-point k-mesh for the optics, 89 bands, k·p interpolation between the k-points, spin-polarised): 2.1 min on 4 vCPUs (Intel Xeon)."]}}